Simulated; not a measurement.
{"formula": "ZrAuIn", "space_group": "F-43m", "property": "point defect", "of": {"defect": "B on In's site"}, "method": {"name": "DD-RSH-CAM supercell at one k-point, with the atoms held where r²SCAN left them after a search in PBEsol, and corrected for its size", "program": "VASP 6.6.1, with our DFT code for the band gap and the permittivities, and pydefect 0.10.1 for the correction"}, "notes": ["An electron that might trap itself beside it wasn't sought. Only the nearest neighbours are listed, so longer bonds may be left out.", "The remaining notes are on the crystal's structure and ground state.", "In an intermetallic compound, boride, carbide or silicide of a transition metal, the gap in r²SCAN can be too wide as well as too narrow.", "With spin–orbit coupling a gap in r²SCAN is usually too narrow, so it needn't be nearer the real one than the gap without."], "structure": {"cell": {"a": 6.467}, "sites": [["Zr", "4a", 0, 0, 0], ["Au", "4c", 0.25, 0.25, 0.25], ["In", "4b", 0.5, 0.5, 0.5]], "relaxed_in": "r²SCAN", "starting_structure": "a calculated one from the Materials Project"}, "values": {"host_band_gap_eV": 0.49, "stable_charges": [0], "transition_levels": []}, "ground_state": {"method": "r²SCAN", "program": "our DFT code", "energy_above_hull_meV_per_atom": 0, "magnetic_order": "none"}, "notes_on_the_results": {"notes": ["Charges from +2 to −2 were calculated, in a supercell of 48 atoms whose images lie 11.2 Å apart. There, at one mean-value k-point, away from Γ, VASP relaxed 16 defect structures with PBEsol, and then, with r²SCAN, the best at each charge that the defect held. A relaxation stops, often at its first step in the second functional, once it is predicted to gain under 4 meV more in the first or 8 meV in the second, and that gain is counted. One that runs out of steps may have up to 50 meV left. The size correction (after Kumagai and Oba) uses a static permittivity of 24.", "VASP then ran DD-RSH-CAM on three of the defect's structures and on the perfect cell, with the atoms held. Those are the states that were stable in r²SCAN or might become so, and the hybrid hasn't tested any other charge. The valence-band top is the perfect cell's highest level, moved by r²SCAN's step from its k-point to the true top, and the gap of 0.5 eV is DD-RSH-CAM's by our DFT code. These values leave out spin–orbit coupling, which narrows the ground state's gap by 0.12 eV. DD-RSH-CAM's share of exact exchange falls from 100% at short range to 5% at long range, which is the inverse of the crystal's electronic permittivity, and is half way between at 0.4 Å. Where a band edge is made of d levels whose shell isn't full, DD-RSH-CAM's gap can be far too wide: by 1 to 3 eV in the monoxides from MnO to NiO (Liu et al., 2020, J. Phys.: Condens. Matter 32, 015502). In our tests it is 0.7 eV too wide in TiO₂, whose shell is empty, and in LiCoO₂, whose cobalt has no moment, it is 6.5 eV where HSE06 gives 4.2.", "The defect is neutral at every Fermi level, with no level found in the gap. No positive state was found to be stable in the gap (though the crossing (+1/0) lies only 0.10 eV inside the valence band). No negative state was found to be stable in the gap.", "Counting from the valence-band top, the study from r²SCAN's energies, in HSE06's gap of 0.7 eV, has no level in the gap.", "At a charge of 0, it has 4 Au at 2.63 to 2.67 Å and 6 Zr at 3.16 to 3.19 Å, where In had 4 Au at 2.80 Å and 6 Zr at 3.23 Å."], "on_the_method": {"known_error": "This sort of defect wasn't checked systematically, but donors' levels deeper than 0.1 eV were 0.4 eV from measured ones on average, and anion vacancies' 0.2 eV."}}, "run_times": {"this_property": ["Our DFT code, r²SCAN DFPT permittivity and Born charges with their ground state (3 atoms, 8×8×8 k-mesh, further k-points of its own for the field's response): 17 s on 4 vCPUs (AMD EPYC).", "Our DFT code, RPA@r²SCAN dielectric matrix at one q-point with its ground state (3 atoms, 2×2×2 k-mesh, 607 empty bands, 150 eV screening cutoff): 9 s on 4 vCPUs (Intel Xeon).", "Our DFT code, DD-RSH-CAM single point (3 atoms, 6×6×6 k-mesh): 16 s on 16 vCPUs (Intel Xeon).", "Our DFT code, DD-RSH-CAM's screened stand-in single point with band energies (3 atoms, 6×6×6 k-mesh, bands at 1 k-point): 23 s on 16 vCPUs (Intel Xeon).", "Our DFT code, r²SCAN single point (3 atoms, 5×5×5 k-mesh): 4 s on 4 vCPUs (AMD EPYC).", "Our DFT code, HSE06 single point with band energies (3 atoms, 6×6×6 k-mesh, bands at 1 k-point): 14 s on 16 vCPUs (AMD EPYC).", "Our DFT code, r²SCAN single point with band energies (3 atoms, 7×7×7 k-mesh, bands at 4 k-points): 5 s on 4 vCPUs (AMD EPYC).", "Our DFT code, r²SCAN DFPT Γ-point phonons, permittivity and Born charges with their ground state (3 atoms, 8×8×8 k-mesh, further k-points of its own for the field's response): 15 s on 4 vCPUs (Intel Xeon 6975P-C).", "pydefect, finite-size charge corrections, 17 runs: 2 s each on 4 vCPUs (AMD EPYC), summing to 34 s.", "Its runs, timed or not, include those on the perfect crystal, and the semilocal search for the defect's structures."]}}